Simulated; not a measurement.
{"formula": "PuI2F", "space_group": "R3m", "property": "relaxed structure and formation energy", "method": {"name": "r²SCAN+rVV10", "program": "dft", "known_error": "On compounds of Pa to Cm in our tests, with or without rVV10, it missed over 50 measured formation enthalpies by 0.07 to 0.08 eV per atom and 147 volumes by 2.2% on average."}, "notes": ["A learned potential took the relaxation's first steps, and DFT finished it. No distortion of lower symmetry was looked for, except any that an order of spins or orbitals brings, so the crystal may be unstable against one.", "The values with spin–orbit coupling rest on a further run, with no atom moved and the spins started along c. All the others leave it out. With Pa to Cm we haven't tested the coupling's effect on the formation energy against measurement, and it can differ much between functionals and between programs.", "The hull is built from a list of measured and predicted phases of these elements, in the same method. Most of those were relaxed by a learned potential and then loosely by DFT, which in a few left the potential's cell as it was.", "In our tests the cohesive energies of Th to Cm missed by up to 1 eV per atom.", "The density takes Pu's mass number as 244.", "A label such as I1 counts that element's sites, in the structure's order.", "The formation energy is relative to distorted δ-Pu (not its usual form, antiferromagnetic in r²SCAN+rVV10, unlike the real metal), solid I₂ and F₂ molecules.", "Our list of phases has no other structure of this formula, so none was compared.", "A partly filled 5f shell has several states in r²SCAN, and a calculation can end in one that is up to 0.1 eV per atom above the lowest, with another gap and another ranking of the magnetic orders.", "The moments on plutonium are the spins alone, without the orbital moment, which opposes the spin and is usually as large or larger. The real moments on plutonium, and their order, may be quite different, or they may vanish. With five 5f electrons plutonium's real moment is about 1 μB at most, and with six it is zero, so a larger spin here doesn't mean a larger real moment.", "Plutonium has no stable isotope, so this crystal is radioactive.", "r²SCAN+rVV10 can choose the wrong magnetic order, or give one to a crystal that really has none."], "caution": "Some of these results are doubtful; see the notes after them.", "structure": {"cell": {"a": 4.196, "c": 23.385}, "sites": [["Pu", "3a", 0, 0, 0], ["I", "3a", 0, 0, 0.2399], ["I", "3a", 0, 0, 0.4268], ["F", "3a", 0, 0, 0.6661]], "relaxed_in": "r²SCAN+rVV10", "before_relaxation": {"source": "a calculated one from the Alexandria database", "space_group": "R3m", "cell": {"a": 4.204, "c": 25.434}, "sites": [["Pu", "3a", 0, 0, 0], ["I", "3a", 0, 0, 0.2464], ["I", "3a", 0, 0, 0.4203], ["F", "3a", 0, 0, 0.6667]]}}, "values": {"formation_energy_eV_per_atom": -2.376, "energy_above_hull_meV_per_atom": 0, "cohesive_energy_eV_per_atom": 4.25, "band_gap_eV": 0.47, "gap_is_direct": true, "least_direct_gap_eV": 0.47, "density_g_per_cm3": 7.22, "volume_Å3_per_atom": 29.72, "magnetic_order": "ferromagnetic", "kind_of_order_is_decided_in_this_method": false, "net_moment_μB_per_formula_unit": 5.0, "formation_energy_with_spin_orbit_eV_per_atom": -2.342, "band_gap_with_spin_orbit_eV": 0.39, "dimensions_of_bonding": 2, "is_polar": true, "nearest_neighbours_Å": {"Pu–F": 2.42, "I–F": 3.25, "Pu–I": 3.26}, "neighbours": {"Pu": "3 F at 2.42 Å and 6 I at 3.26 Å [PuF₃I₆ tricapped trigonal prism]", "I1": "3 F at 3.25 Å and 3 Pu at 3.26 Å", "I2": "3 Pu at 3.26 Å", "F": "3 Pu at 2.42 Å"}, "lowest_mixture_of_other_formulas": null, "energy_above_that_mixture_meV_per_atom": null}, "notes_on_the_results": {"notes": ["Through its 6 I and 3 F, Pu shares faces with 6 Pu.", "The strongest bonds, judged by their lengths, form layers, and the shortest contact between those is I–I at 4.19 Å.", "The magnetic order is undecided, since the lowest states are too close to rank with confidence.", "A distortion to a lower symmetry strains the crystal by up to 0.3% and shifts atoms by up to 0.02 Å, which is averaged out in the structure that is given.", "The band gap is direct, at the zone-boundary point k = (0.5, 0, 0.5). Both edges of the gap belong to the majority spin. r²SCAN puts the filled 5f levels of plutonium too high and the empty ones too low, so the real gap may be much wider than r²SCAN's, as it was by 1.5 to 2 eV in our tests of three dioxides. Here k is in the reciprocal axes of the conventional cell.", "Spin–orbit coupling changes the gap by at most a third, and on average narrows the direct gaps by under a third of the least one, so the bands are taken not to be inverted by it.", "A run with spin–orbit coupling can settle in several states, so it was started both afresh and from the saved density of a run without the coupling. The start from the density gives the values with the coupling, since it ended 15 meV per Pu atom below the fresh start, which had a gap of 0.32 eV. These starts can't rule out a still lower state. Each run that read the density was on the DFT code, and its time includes a repeat of the run that saved it."]}, "run_times": {"relaxation_and_ground_state": ["The learned potential PET-OMat, first guess at the structure, which DFT may not use (4 atoms): 9 s on 4 vCPUs (AMD EPYC).", "r²SCAN+rVV10 single point, 21 runs (spin-polarised): from 37 s (4 atoms, 200 k-points, light settings) to 5.4 min (4 atoms, 324 k-points) on 4 vCPUs (Intel Xeon), summing to 34 min.", "r²SCAN+rVV10 single point, 7 runs (spin-polarised): from 23 s (8 atoms, 100 k-points, light settings) to 10 min (16 atoms, 64 k-points, light settings) on 16 vCPUs (Intel Xeon), summing to 16 min.", "r²SCAN+rVV10 relaxation, 9 runs (spin-polarised): from 35 s (4 atoms, 392 k-points, 2 steps) to 31 min (16 atoms, 40 k-points, 12 steps) on 16 vCPUs, summing to 97 min.", "r²SCAN+rVV10 relaxation (16 atoms, 128 k-points, spin-polarised, 4 steps): 20 min on 32 vCPUs (Intel Xeon).", "r²SCAN+rVV10 relaxation, with its SCF unconverged, 4 runs (spin-polarised): from 2.1 min (8 atoms, 80 k-points) to 10 min (16 atoms, 128 k-points) on 16 vCPUs (Intel Xeon), summing to 21 min.", "r²SCAN+rVV10 single point with band energies (4 atoms, 324 k-points, bands at 310 k-points, spin-polarised): 43 s on 16 vCPUs (AMD EPYC).", "r²SCAN+rVV10 single point with band energies, 2 runs (4 atoms, spin-polarised): 2.1 min (100 k-points, bands at 18 k-points) and 4.2 min (324 k-points, bands at 28 k-points) on 4 vCPUs (Intel Xeon).", "r²SCAN+rVV10+SOC single point with band energies, 2 runs (4 atoms, 100 k-points): 2.6 min (bands at 18 k-points) and 3.9 min (with a search for the band edges over many further k-points) on 16 vCPUs (Intel Xeon).", "r²SCAN+rVV10+SOC single point with band energies, 2 runs (4 atoms, 100 k-points): 7.4 min (bands at 18 k-points) and 9.8 min (with a search for the band edges over many further k-points) on 4 vCPUs (Intel Xeon).", "Together these used 52 vCPU-hours."]}}